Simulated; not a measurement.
{"series": "A molecule parts over two of the surface's atoms (the etchant: HI; the proton's relay: none; the atoms to which its halves are drawn: a cation and NH)", "what_changes": "the surface and its site", "about": "These values are gathered from the members' own records, and the series may have further members that aren't given here. A pair of members is compared in the methods that have both. The methods disagree on it if two put it in opposite orders, each by more than any stated margin, and it's otherwise too close to tell if one is within that margin. Signs are counted likewise. A percentage is null where the mean size is within the margin. Agreement between methods doesn't show that they're right.", "quantities": [{"quantity": "the barrier from the lowest earlier minimum on the surface to the saddle, in eV", "methods_and_checks": ["Plane-wave PAW DFT on slabs in VASP 6.6.1, with no zero-point terms. A learned potential proposed the structures, r²SCAN+rVV10 converged them, and any other method is a single point on those. This sort of step hasn't been checked against measurements. Where 17 saddles from the same search were set against experiments, mostly for small molecules on silicon and metals, r²SCAN+rVV10's energy from the gas was off by 0.38 eV on average (70% of their mean size), and too low in 16. These checks, and any counts of repeated searches, are from calculations in our DFT code, another code. The quickest 26 of 28 steps that were searched afresh in both codes had the same sort of outcome, though in one a search found only a part of the path. Their r²SCAN+rVV10 barriers and other energies differed by a mean 0.018 eV (under 2%), and by at most 0.05 eV but for two reaction energies (0.13 and 0.28 eV), whose searches probably found different products. The other 2 weren't compared. RPBE has no dispersion term, so can put a state that dispersion binds, as it does a large adsorbed molecule, far too high. The methods' agreement is therefore also counted without it."], "members": [{"member": "AlN(10-10), with one F on each top Al and one H on each top N; Al and NH", "note": "Its path leads to I (on 1 Al) + *NH–H, in a form 0.84 eV above the lowest product found in r²SCAN+rVV10. The barrier to that one wasn't calculated.", "r²SCAN+rVV10": 2.44, "HSE06-D3(BJ)": 2.42, "rev-vdW-DF2": 2.39, "RPBE": 2.69}, {"member": "AlN(10-10), with one NH₂ on each top Al and one H on each top N; Al and NH", "note": "No path was found."}, {"member": "AlN(10-10), with one OH on each top Al and one H on each top N; Al and NH", "note": "No path was found."}, {"member": "GaN(10-10), with one F on each top Ga and one H on each top N; Ga and NH", "note": "Its path leads to I (on 1 Ga) + *NH–H, in a form 0.55 eV above the lowest product found in r²SCAN+rVV10. The barrier to that one wasn't calculated.", "r²SCAN+rVV10": 1.97, "HSE06-D3(BJ)": 2.07, "rev-vdW-DF2": 1.96, "RPBE": 2.25}, {"member": "GaN(10-10), with one NH₂ on each top Ga and one H on each top N; Ga and NH", "note": "No path was found."}, {"member": "GaN(10-10), with one OH on each top Ga and one H on each top N; Ga and NH", "note": "No path was found."}], "agreement": {"margin": 0.03, "all methods but RPBE": {"on_each_member's_sign": {"agree": 2, "disagree": 0}, "on_each_pair's_order": {"agree": 1, "disagree": 0}}, "all methods": {"on_each_member's_sign": {"agree": 2, "disagree": 0}, "on_each_pair's_order": {"agree": 1, "disagree": 0}}, "HSE06-D3(BJ) against r²SCAN+rVV10": {"on_each_member's_sign": {"agree": 2, "disagree": 0}, "on_each_pair's_order": {"agree": 1, "disagree": 0}, "mean_difference": 0.04, "mean_absolute_difference_as_percent_of_the_mean_size": 2.7, "mean_absolute_difference_in_changes_between_members_as_percent_of_their_mean_size": 25.5}, "rev-vdW-DF2 against r²SCAN+rVV10": {"on_each_member's_sign": {"agree": 2, "disagree": 0}, "on_each_pair's_order": {"agree": 1, "disagree": 0}, "mean_difference": -0.03, "mean_absolute_difference_as_percent_of_the_mean_size": 1.4, "mean_absolute_difference_in_changes_between_members_as_percent_of_their_mean_size": 8.5}, "RPBE against r²SCAN+rVV10": {"on_each_member's_sign": {"agree": 2, "disagree": 0}, "on_each_pair's_order": {"agree": 1, "disagree": 0}, "mean_difference": 0.265, "mean_absolute_difference_as_percent_of_the_mean_size": 12.0, "mean_absolute_difference_in_changes_between_members_as_percent_of_their_mean_size": 6.4}}}, {"quantity": "the largest rise on the whole way from the reactants to the products, any desorption included, in eV", "methods_and_checks": ["Plane-wave PAW DFT on slabs in VASP 6.6.1, with no zero-point terms. A learned potential proposed the structures, r²SCAN+rVV10 converged them, and any other method is a single point on those. This sort of step hasn't been checked against measurements. Where 17 saddles from the same search were set against experiments, mostly for small molecules on silicon and metals, r²SCAN+rVV10's energy from the gas was off by 0.38 eV on average (70% of their mean size), and too low in 16. These checks, and any counts of repeated searches, are from calculations in our DFT code, another code. The quickest 26 of 28 steps that were searched afresh in both codes had the same sort of outcome, though in one a search found only a part of the path. Their r²SCAN+rVV10 barriers and other energies differed by a mean 0.018 eV (under 2%), and by at most 0.05 eV but for two reaction energies (0.13 and 0.28 eV), whose searches probably found different products. The other 2 weren't compared. RPBE has no dispersion term, so can put a state that dispersion binds, as it does a large adsorbed molecule, far too high. The methods' agreement is therefore also counted without it."], "members": [{"member": "AlN(10-10), with one F on each top Al and one H on each top N; Al and NH", "note": "Its path leads to I (on 1 Al) + *NH–H, in a form 0.84 eV above the lowest product found in r²SCAN+rVV10. The barrier to that one wasn't calculated.", "r²SCAN+rVV10": 2.44, "HSE06-D3(BJ)": 2.42, "rev-vdW-DF2": 2.39, "RPBE": 2.75}, {"member": "AlN(10-10), with one NH₂ on each top Al and one H on each top N; Al and NH", "note": "No path was found."}, {"member": "AlN(10-10), with one OH on each top Al and one H on each top N; Al and NH", "note": "No path was found."}, {"member": "GaN(10-10), with one F on each top Ga and one H on each top N; Ga and NH", "note": "Its path leads to I (on 1 Ga) + *NH–H, in a form 0.55 eV above the lowest product found in r²SCAN+rVV10. The barrier to that one wasn't calculated.", "r²SCAN+rVV10": 1.97, "HSE06-D3(BJ)": 2.07, "rev-vdW-DF2": 1.96, "RPBE": 2.28}, {"member": "GaN(10-10), with one NH₂ on each top Ga and one H on each top N; Ga and NH", "note": "No path was found."}, {"member": "GaN(10-10), with one OH on each top Ga and one H on each top N; Ga and NH", "note": "No path was found."}], "agreement": {"margin": 0.03, "all methods but RPBE": {"on_each_member's_sign": {"agree": 2, "disagree": 0}, "on_each_pair's_order": {"agree": 1, "disagree": 0}}, "all methods": {"on_each_member's_sign": {"agree": 2, "disagree": 0}, "on_each_pair's_order": {"agree": 1, "disagree": 0}}, "HSE06-D3(BJ) against r²SCAN+rVV10": {"on_each_member's_sign": {"agree": 2, "disagree": 0}, "on_each_pair's_order": {"agree": 1, "disagree": 0}, "mean_difference": 0.04, "mean_absolute_difference_as_percent_of_the_mean_size": 2.7, "mean_absolute_difference_in_changes_between_members_as_percent_of_their_mean_size": 25.5}, "rev-vdW-DF2 against r²SCAN+rVV10": {"on_each_member's_sign": {"agree": 2, "disagree": 0}, "on_each_pair's_order": {"agree": 1, "disagree": 0}, "mean_difference": -0.03, "mean_absolute_difference_as_percent_of_the_mean_size": 1.4, "mean_absolute_difference_in_changes_between_members_as_percent_of_their_mean_size": 8.5}, "RPBE against r²SCAN+rVV10": {"on_each_member's_sign": {"agree": 2, "disagree": 0}, "on_each_pair's_order": {"agree": 1, "disagree": 0}, "mean_difference": 0.31, "mean_absolute_difference_as_percent_of_the_mean_size": 14.1, "mean_absolute_difference_in_changes_between_members_as_percent_of_their_mean_size": 0.0}}}, {"quantity": "the saddle's energy from the gas, in eV", "methods_and_checks": ["Plane-wave PAW DFT on slabs in VASP 6.6.1, with no zero-point terms. A learned potential proposed the structures, r²SCAN+rVV10 converged them, and any other method is a single point on those. This sort of step hasn't been checked against measurements. Where 17 saddles from the same search were set against experiments, mostly for small molecules on silicon and metals, r²SCAN+rVV10's energy from the gas was off by 0.38 eV on average (70% of their mean size), and too low in 16. These checks, and any counts of repeated searches, are from calculations in our DFT code, another code. The quickest 26 of 28 steps that were searched afresh in both codes had the same sort of outcome, though in one a search found only a part of the path. Their r²SCAN+rVV10 barriers and other energies differed by a mean 0.018 eV (under 2%), and by at most 0.05 eV but for two reaction energies (0.13 and 0.28 eV), whose searches probably found different products. The other 2 weren't compared. RPBE has no dispersion term, so can put a state that dispersion binds, as it does a large adsorbed molecule, far too high. The methods' agreement is therefore also counted without it."], "members": [{"member": "AlN(10-10), with one F on each top Al and one H on each top N; Al and NH", "note": "Its path leads to I (on 1 Al) + *NH–H, in a form 0.84 eV above the lowest product found in r²SCAN+rVV10. The barrier to that one wasn't calculated.", "r²SCAN+rVV10": 2.01, "HSE06-D3(BJ)": 1.91, "rev-vdW-DF2": 2.01, "RPBE": 2.75}, {"member": "AlN(10-10), with one NH₂ on each top Al and one H on each top N; Al and NH", "note": "No path was found."}, {"member": "AlN(10-10), with one OH on each top Al and one H on each top N; Al and NH", "note": "No path was found."}, {"member": "GaN(10-10), with one F on each top Ga and one H on each top N; Ga and NH", "note": "Its path leads to I (on 1 Ga) + *NH–H, in a form 0.55 eV above the lowest product found in r²SCAN+rVV10. The barrier to that one wasn't calculated.", "r²SCAN+rVV10": 1.49, "HSE06-D3(BJ)": 1.52, "rev-vdW-DF2": 1.54, "RPBE": 2.28}, {"member": "GaN(10-10), with one NH₂ on each top Ga and one H on each top N; Ga and NH", "note": "No path was found."}, {"member": "GaN(10-10), with one OH on each top Ga and one H on each top N; Ga and NH", "note": "No path was found."}], "agreement": {"margin": 0.03, "all methods but RPBE": {"on_each_member's_sign": {"agree": 2, "disagree": 0}, "on_each_pair's_order": {"agree": 1, "disagree": 0}}, "all methods": {"on_each_member's_sign": {"agree": 2, "disagree": 0}, "on_each_pair's_order": {"agree": 1, "disagree": 0}}, "HSE06-D3(BJ) against r²SCAN+rVV10": {"on_each_member's_sign": {"agree": 2, "disagree": 0}, "on_each_pair's_order": {"agree": 1, "disagree": 0}, "mean_difference": -0.035, "mean_absolute_difference_as_percent_of_the_mean_size": 3.7, "mean_absolute_difference_in_changes_between_members_as_percent_of_their_mean_size": 25.0}, "rev-vdW-DF2 against r²SCAN+rVV10": {"on_each_member's_sign": {"agree": 2, "disagree": 0}, "on_each_pair's_order": {"agree": 1, "disagree": 0}, "mean_difference": 0.025, "mean_absolute_difference_as_percent_of_the_mean_size": 1.4, "mean_absolute_difference_in_changes_between_members_as_percent_of_their_mean_size": 9.6}, "RPBE against r²SCAN+rVV10": {"on_each_member's_sign": {"agree": 2, "disagree": 0}, "on_each_pair's_order": {"agree": 1, "disagree": 0}, "mean_difference": 0.765, "mean_absolute_difference_as_percent_of_the_mean_size": 43.7, "mean_absolute_difference_in_changes_between_members_as_percent_of_their_mean_size": 9.6}}}, {"quantity": "the adsorption energy, in eV", "methods_and_checks": ["Plane-wave PAW DFT on slabs in VASP 6.6.1, with no zero-point terms. A learned potential proposed the structures, r²SCAN+rVV10 converged them, and any other method is a single point on those. This sort of step hasn't been checked against measurements. Where 17 saddles from the same search were set against experiments, mostly for small molecules on silicon and metals, r²SCAN+rVV10's energy from the gas was off by 0.38 eV on average (70% of their mean size), and too low in 16. These checks, and any counts of repeated searches, are from calculations in our DFT code, another code. The quickest 26 of 28 steps that were searched afresh in both codes had the same sort of outcome, though in one a search found only a part of the path. Their r²SCAN+rVV10 barriers and other energies differed by a mean 0.018 eV (under 2%), and by at most 0.05 eV but for two reaction energies (0.13 and 0.28 eV), whose searches probably found different products. The other 2 weren't compared. RPBE has no dispersion term, so can put a state that dispersion binds, as it does a large adsorbed molecule, far too high. The methods' agreement is therefore also counted without it."], "members": [{"member": "AlN(10-10), with one F on each top Al and one H on each top N; Al and NH", "r²SCAN+rVV10": -0.42, "HSE06-D3(BJ)": -0.51, "rev-vdW-DF2": -0.38, "RPBE": 0.06}, {"member": "GaN(10-10), with one F on each top Ga and one H on each top N; Ga and NH", "r²SCAN+rVV10": -0.48, "HSE06-D3(BJ)": -0.55, "rev-vdW-DF2": -0.42, "RPBE": 0.03}], "agreement": {"margin": 0.03, "all methods but RPBE": {"on_each_member's_sign": {"agree": 2, "disagree": 0}, "on_each_pair's_order": {"agree": 1, "disagree": 0}}, "all methods": {"on_each_member's_sign": {"agree": 0, "disagree": 1, "too_close_to_tell": 1}, "on_each_pair's_order": {"agree": 0, "disagree": 0, "too_close_to_tell": 1}}, "HSE06-D3(BJ) against r²SCAN+rVV10": {"on_each_member's_sign": {"agree": 2, "disagree": 0}, "on_each_pair's_order": {"agree": 1, "disagree": 0}, "mean_difference": -0.08, "mean_absolute_difference_as_percent_of_the_mean_size": 17.8, "mean_absolute_difference_in_changes_between_members_as_percent_of_their_mean_size": 33.3}, "rev-vdW-DF2 against r²SCAN+rVV10": {"on_each_member's_sign": {"agree": 2, "disagree": 0}, "on_each_pair's_order": {"agree": 1, "disagree": 0}, "mean_difference": 0.05, "mean_absolute_difference_as_percent_of_the_mean_size": 11.1, "mean_absolute_difference_in_changes_between_members_as_percent_of_their_mean_size": 33.3}, "RPBE against r²SCAN+rVV10": {"on_each_member's_sign": {"agree": 0, "disagree": 1, "too_close_to_tell": 1}, "on_each_pair's_order": {"agree": 0, "disagree": 0, "too_close_to_tell": 1}, "mean_difference": 0.495, "mean_absolute_difference_as_percent_of_the_mean_size": 110.0, "mean_absolute_difference_in_changes_between_members_as_percent_of_their_mean_size": 50.0}}}, {"quantity": "the reaction energy, in eV", "methods_and_checks": ["Plane-wave PAW DFT on slabs in VASP 6.6.1, with no zero-point terms. A learned potential proposed the structures, r²SCAN+rVV10 converged them, and any other method is a single point on those. This sort of step hasn't been checked against measurements. Where 17 saddles from the same search were set against experiments, mostly for small molecules on silicon and metals, r²SCAN+rVV10's energy from the gas was off by 0.38 eV on average (70% of their mean size), and too low in 16. These checks, and any counts of repeated searches, are from calculations in our DFT code, another code. The quickest 26 of 28 steps that were searched afresh in both codes had the same sort of outcome, though in one a search found only a part of the path. Their r²SCAN+rVV10 barriers and other energies differed by a mean 0.018 eV (under 2%), and by at most 0.05 eV but for two reaction energies (0.13 and 0.28 eV), whose searches probably found different products. The other 2 weren't compared. RPBE has no dispersion term, so can put a state that dispersion binds, as it does a large adsorbed molecule, far too high. The methods' agreement is therefore also counted without it."], "members": [{"member": "AlN(10-10), with one F on each top Al and one H on each top N; Al and NH", "note": "Its path ends as I (on 1 Al) + *NH–H. It's to the lowest product found, which is at another bond or site than the path. The path's own is +1.85 eV in r²SCAN+rVV10. The lowest product also has Al74–F99 and Al76–F99 formed, and Al76–N91 and Al87–F99 parted, which its energy includes. The lowest product found is another form of I (on 1 Al) + *NH–H. ", "r²SCAN+rVV10": 1.01, "HSE06-D3(BJ)": 0.91, "rev-vdW-DF2": 1.12, "RPBE": 1.96}, {"member": "AlN(10-10), with one NH₂ on each top Al and one H on each top N; Al and NH", "note": "Other bonds changed too, so its value isn't this step's."}, {"member": "AlN(10-10), with one OH on each top Al and one H on each top N; Al and NH", "note": "Other bonds changed too, so its value isn't this step's."}, {"member": "GaN(10-10), with one F on each top Ga and one H on each top N; Ga and NH", "note": "Its path ends as I (on 1 Ga) + *NH–H. It's to the lowest product found, which is at another bond or site than the path. The path's own is +0.86 eV in r²SCAN+rVV10. The lowest product also has Ga85–F99 and Ga87–F101 formed, and Ga85–N91, Ga87–F99 and Ga89–F101 parted, which its energy includes. ", "r²SCAN+rVV10": 0.3, "HSE06-D3(BJ)": 0.22, "rev-vdW-DF2": 0.46, "RPBE": 1.25}, {"member": "GaN(10-10), with one NH₂ on each top Ga and one H on each top N; Ga and NH", "note": "Other bonds changed too, so its value isn't this step's."}, {"member": "GaN(10-10), with one OH on each top Ga and one H on each top N; Ga and NH", "note": "It ends as I (on 1 Ga) + *NH–H.", "r²SCAN+rVV10": 0.84, "HSE06-D3(BJ)": 0.74, "rev-vdW-DF2": 0.93, "RPBE": 1.75}], "agreement": {"margin": 0.03, "all methods but RPBE": {"on_each_member's_sign": {"agree": 3, "disagree": 0}, "on_each_pair's_order": {"agree": 3, "disagree": 0}}, "all methods": {"on_each_member's_sign": {"agree": 3, "disagree": 0}, "on_each_pair's_order": {"agree": 3, "disagree": 0}}, "HSE06-D3(BJ) against r²SCAN+rVV10": {"on_each_member's_sign": {"agree": 3, "disagree": 0}, "on_each_pair's_order": {"agree": 3, "disagree": 0}, "mean_difference": -0.0933, "mean_absolute_difference_as_percent_of_the_mean_size": 13.0, "mean_absolute_difference_in_changes_between_members_as_percent_of_their_mean_size": 2.8}, "rev-vdW-DF2 against r²SCAN+rVV10": {"on_each_member's_sign": {"agree": 3, "disagree": 0}, "on_each_pair's_order": {"agree": 3, "disagree": 0}, "mean_difference": 0.12, "mean_absolute_difference_as_percent_of_the_mean_size": 16.7, "mean_absolute_difference_in_changes_between_members_as_percent_of_their_mean_size": 9.9}, "RPBE against r²SCAN+rVV10": {"on_each_member's_sign": {"agree": 3, "disagree": 0}, "on_each_pair's_order": {"agree": 3, "disagree": 0}, "mean_difference": 0.937, "mean_absolute_difference_as_percent_of_the_mean_size": 130.7, "mean_absolute_difference_in_changes_between_members_as_percent_of_their_mean_size": 5.6}}}]}